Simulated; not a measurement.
{"formula": "YMgCrS4", "space_group": "Imma", "property": "lattice thermal conductivity", "of": {"temperature_K": 300}, "method": {"name": "the phonons' Boltzmann equation with three-phonon, four-phonon and isotope scattering but none by spins, and wave-like tunnelling between branches, on forces from r²SCAN", "program": "The DFT code, phono3py 4.13 and FourPhonon 1.3, with our own scripts for the force constants", "known_error": "In our test of r²SCAN near 300 K on 44 crystals that are bonded in three dimensions, it lay typically 13% above single crystals' measured values and 50% above polycrystals', and one in ten was off by a factor of 2. None of those was a metal or a magnet, or held hydrogen."}, "notes": ["The crystal is taken as perfectly ordered, and any mixing of its elements on one kind of site, as in a solid solution, would usually lower the conductivity, and greatly if their masses differ widely.", "The conductivity is a mean over directions, for the perfect lattice as it is at 0 K, whether or not that survives to this temperature.", "The force constants were fitted to the forces in 50 randomly displaced supercells, with Born charges found by perturbation theory with PBEsol+U, on the crystal as relaxed in that, with a U of 2.8 eV on Cr.", "The forces are those of the antiferromagnetic state that was calculated, at 0 K. Heat that the spins carry is left out, and so is their scattering of phonons. That scattering would lower the lattice's part, above all where the spins are disordered. In our test at 300 K, MnF₂, MnO and MnTe, and NiO and Fe₂O₃ with a U, came out at 0.7 to 1.4 times their measured conductivities, but Cr₂O₃ at 3.4 times.", "The strongest bonds set the cubic forces' share, which says little of a loosely held atom.", "The carriers' medians are weighted by the heat that each mode carries, and that of the free path needn't be the product of the other two. These medians follow whichever modes still carry the heat, so more scattering can raise them.", "Branches are counted from the lowest at each wavevector.", "The phonons' mesh has 630 wavevectors, and a listed mode's share of the heat is that of all its equivalent wavevectors together. The modes nearest Γ also stand for the longer waves that the mesh misses, so their shares, and those of the lowest frequencies, depend on the mesh.", "Tunnelling between branches is in the conductivity, and is left out of the shares of the heat and of the medians.", "An element's sites are numbered in the order in which the structure lists them.", "The heat capacity and the diffusivity too are the vibrations' alone.", "Wavevectors q are in the reciprocal axes of the conventional cell.", "The remaining notes are on the crystal's structure and ground state.", "r²SCAN can choose the wrong magnetic order, or give one to a crystal that really has none."], "caution": "The crystal's structure or ground state is in some doubt; see the notes after the results.", "values": {"conductivity_W_per_m_K": 8.8, "conductivity_by_axis_W_per_m_K": {"a": 9.0, "b": 9.2, "c": 8.1}, "isotopically_pure_conductivity_W_per_m_K": 8.8, "conductivity_in_100_nm_grains_W_per_m_K": 4.4, "conductivity_by_axis_within_one_100_nm_grain_W_per_m_K": {"a": 4.5, "b": 5.0, "c": 3.6}, "frequency_below_which_heat_is_carried_in_100_nm_grains_cm-1": {"50%": 69, "90%": 199}, "percent_of_heat_by_the_lowest_three_branches_in_100_nm_grains": 56, "lattice_thermal_diffusivity_mm2_per_s": 5.1, "isochoric_heat_capacity_MJ_per_m3_K": 1.71, "heat_carriers": {"median_free_path_nm": 120, "median_speed_km_per_s": 2.8, "median_lifetime_ps": 32, "percent_of_heat_capacity_that_carries_half_the_heat": 0.65}, "frequency_below_which_heat_is_carried_cm-1": {"50%": 47, "90%": 143}, "percent_of_heat_by_frequency_cm-1": {"0 to 20": 6, "20 to 40": 32, "40 to 60": 29, "60 to 80": 10, "80 to 100": 4, "100 to 120": 4, "120 to 140": 3, "140 to 160": 2, "160 to 180": 2, "180 to 200": 1, "over 200": 5}, "percent_of_heat_by_branch": {"1": 24, "2": 34, "3": 17, "4": 4, "5": 4, "6": 2, "7 to 42": 15}, "modes_that_carry_the_most_heat": [{"branch": 3, "at": "q = (1/9, 0, 0)", "equivalent_wavevectors": 2, "frequency_cm-1": 30, "speed_km_per_s": 5.8, "lifetime_ps": 110, "percent_of_heat": 2.9}, {"branch": 2, "at": "q = (1/9, 1/7, 1/5)", "equivalent_wavevectors": 8, "frequency_cm-1": 34, "speed_km_per_s": 3.3, "lifetime_ps": 91, "percent_of_heat": 2.8}, {"branch": 2, "at": "q = (0, 1/7, 0)", "equivalent_wavevectors": 2, "frequency_cm-1": 21, "speed_km_per_s": 3.2, "lifetime_ps": 250, "percent_of_heat": 2.7}, {"branch": 3, "at": "q = (1/9, 0, 1/5)", "equivalent_wavevectors": 4, "frequency_cm-1": 47, "speed_km_per_s": 5.8, "lifetime_ps": 49, "percent_of_heat": 2.6}, {"branch": 1, "at": "q = (0, 0, 1/5)", "equivalent_wavevectors": 2, "frequency_cm-1": 20, "speed_km_per_s": 3.0, "lifetime_ps": 270, "percent_of_heat": 2.6}, {"branch": 2, "at": "q = (1/9, 1/7, 0)", "equivalent_wavevectors": 4, "frequency_cm-1": 27, "speed_km_per_s": 3.5, "lifetime_ps": 120, "percent_of_heat": 2.4}, {"branch": 2, "at": "q = (1/9, 0, 0)", "equivalent_wavevectors": 2, "frequency_cm-1": 17, "speed_km_per_s": 3.3, "lifetime_ps": 270, "percent_of_heat": 2.2}, {"branch": 1, "at": "q = (1/9, 1/7, 0)", "equivalent_wavevectors": 4, "frequency_cm-1": 26, "speed_km_per_s": 3.1, "lifetime_ps": 140, "percent_of_heat": 2.2}], "heat_capacity_weighted_anharmonic_linewidth_percent_of_frequency": 1.0, "cubic_forces_at_classical_thermal_displacements_percent_of_harmonic": 18, "four_phonon_percent_of_heat_carrying_phonons_scattering": 8, "tunnelling_percent_of_conductivity": 3}, "structure": {"cell": {"a": 7.458, "b": 7.632, "c": 10.681}, "sites": [["Y", "4a", 0, 0, 0], ["Mg", "4e", 0, 0.25, 0.623], ["Cr", "4c", 0.25, 0.25, 0.25], ["S", "8h", 0, 0.0321, 0.2538], ["S", "8i", 0.2499, 0.25, 0.0209]], "relaxed_in": "r²SCAN", "starting_structure": "a calculated one from the Materials Project"}, "ground_state": {"method": "r²SCAN", "program": "dft", "energy_above_hull_meV_per_atom": 74, "magnetic_order": "antiferromagnetic"}, "notes_on_the_results": {"notes": ["The conductivity would be 9% higher without four-phonon scattering, and unchanged in the relaxation-time approximation.", "Our own correction for the longest sound waves, which phono3py's mesh samples poorly, gives 14% of the conductivity.", "The grains' walls are taken to scatter every phonon. The conductivity in grains includes 0.23 W/(m K) of tunnelling, which was calculated again with the walls' scattering added to the modes' widths. The values by axis within one grain include tunnelling.", "By the fitted force constants, the lowest optical mode at Γ is 69 cm⁻¹, with 69% of its kinetic energy on Y and 28% on S (25% on S2); and the lowest mode of the waves that double the cell, at the zone-boundary point q = (0, 0, 1), is 47 cm⁻¹, with 66% of its kinetic energy on Y and 33% on S (26% on S2). A mode can be low because its atoms are heavy, so these shares needn't show which atom is held most loosely.", "A separate calculation of its harmonic spectrum, by frozen waves, found no imaginary mode at its own wavevectors.", "The remaining notes are on the crystal's structure and ground state.", "Without a U, the gap in r²SCAN of a compound with moments on an open d shell can be several times too narrow."]}, "run_times": {"this_property": ["Drawing of randomly displaced supercells: 2 s on 4 vCPUs (Intel Xeon).", "r²SCAN single point, 54 runs (spin-polarised): from 35 s (84 atoms, 4 k-points) to 6.1 min (140 atoms, 2×2×2 k-mesh) on 16 vCPUs, summing to 76 min.", "PBEsol+U single point (28 atoms, 3×3×3 k-mesh, spin-polarised): 18 s on 4 vCPUs (Intel Xeon).", "PBEsol+U single point (28 atoms, 72 k-points, spin-polarised): 15 s on 16 vCPUs (Intel Xeon).", "PBEsol+U relaxation (28 atoms, 3×3×3 k-mesh, spin-polarised, 5 steps): 23 s on 16 vCPUs (Intel Xeon).", "PBEsol+U single point with band energies, 3 runs (28 atoms, 72 k-points, spin-polarised): from 22 s (bands at 43 k-points) to 46 s (bands at 8 k-points) on 16 vCPUs, summing to 92 s.", "PBEsol+U DFPT permittivity and Born charges with their ground state (28 atoms, 36 k-points, further k-points of its own for the field's response, spin-polarised): 3.2 min on 16 vCPUs (Intel Xeon).", "phono3py and FourPhonon, phonon Boltzmann transport with three-phonon scattering and randomly sampled four-phonon processes, after a fit of force constants to given forces (14 atoms, 630 three-phonon q-points): 4.1 min on 16 vCPUs (AMD EPYC).", "Together these used 23 vCPU-hours."]}}